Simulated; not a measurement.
{"formula": "C16H11N3O2", "space_group": "P-1", "property": "electric field gradients and quadrupole couplings", "method": {"name": "r²SCAN+rVV10", "program": "dft", "known_error": "In our tests on 74 crystals, 83 quadrupole couplings of various elements lay typically 10% from the measured ones, and within 25% four times in five, though small ones can be far off."}, "notes": ["The gradients are for atoms at rest. Vzz is the tensor's principal value of largest size. A coupling is the size of eQVzz/h, for the isotope's tabulated quadrupole moment Q (Stone, IAEA, INDC(NDS)-0833, 2021). A site's number counts its element's sites in the structure's order.", "Our tests had no ²H, and no ¹⁴N in a molecule. Where water or a CH₃, NH₃ or NH₄ group turns, a measured coupling is an average, and can be far smaller."], "caution": "The crystal's structure or ground state is in some doubt; see the notes after the results.", "structure": {"cell": {"a": 3.71, "b": 10.851, "c": 15.606, "alpha": 77.89, "beta": 85.62, "gamma": 88.96}, "sites": [["C", "2i", 0.0099, 0.1138, 0.3639], ["C", "2i", 0.0351, 0.1484, 0.0785], ["C", "2i", 0.0464, 0.2343, 0.2157], ["C", "2i", 0.0452, 0.8769, 0.7241], ["C", "2i", 0.0981, 0.8026, 0.0099], ["C", "2i", 0.1478, 0.2161, 0.3921], ["C", "2i", 0.1574, 0.6484, 0.9289], ["C", "2i", 0.1928, 0.3357, 0.2433], ["C", "2i", 0.2062, 0.6838, 0.0145], ["C", "2i", 0.2253, 0.3909, 0.6341], ["C", "2i", 0.2412, 0.3268, 0.3312], ["C", "2i", 0.2768, 0.3824, 0.7224], ["C", "2i", 0.3053, 0.2872, 0.596], ["C", "2i", 0.4188, 0.2727, 0.7712], ["C", "2i", 0.455, 0.1778, 0.6448], ["C", "2i", 0.4873, 0.8289, 0.2679], ["H", "2i", 0.061, 0.9718, 0.588], ["H", "2i", 0.0945, 0.8609, 0.0583], ["H", "2i", 0.117, 0.4753, 0.5938], ["H", "2i", 0.1617, 0.9547, 0.7457], ["H", "2i", 0.2085, 0.4613, 0.7532], ["H", "2i", 0.2725, 0.4201, 0.1959], ["H", "2i", 0.3157, 0.6171, 0.0676], ["H", "2i", 0.3582, 0.404, 0.3536], ["H", "2i", 0.3657, 0.9121, 0.2298], ["H", "2i", 0.4619, 0.2666, 0.8399], ["H", "2i", 0.4688, 0.8991, 0.3874], ["O", "2i", 0.1723, 0.047, 0.1052], ["O", "2i", 0.2297, 0.5486, 0.9085], ["N", "2i", 0.0136, 0.7547, 0.8743], ["N", "2i", 0.197, 0.1998, 0.4824], ["N", "2i", 0.2335, 0.3016, 0.5074]], "relaxed_in": "r²SCAN+rVV10", "starting_structure": "a measured one from the Crystallography Open Database"}, "values": {"sites": {"C1": {"Vzz_1e21_V_per_m2": 3.23, "asymmetry": 0.05}, "C2": {"Vzz_1e21_V_per_m2": 3.47, "asymmetry": 0.77}, "C3": {"Vzz_1e21_V_per_m2": -3.12, "asymmetry": 0.44}, "C4": {"Vzz_1e21_V_per_m2": 2.68, "asymmetry": 0.26}, "C5": {"Vzz_1e21_V_per_m2": 3.36, "asymmetry": 0.62}, "C6": {"Vzz_1e21_V_per_m2": -2.45, "asymmetry": 0.72}, "C7": {"Vzz_1e21_V_per_m2": 3.43, "asymmetry": 0.77}, "C8": {"Vzz_1e21_V_per_m2": 2.72, "asymmetry": 0.28}, "C9": {"Vzz_1e21_V_per_m2": 3.36, "asymmetry": 0.62}, "C10": {"Vzz_1e21_V_per_m2": 3.25, "asymmetry": 0.13}, "C11": {"Vzz_1e21_V_per_m2": 3.13, "asymmetry": 0.12}, "C12": {"Vzz_1e21_V_per_m2": 2.91, "asymmetry": 0.08}, "C13": {"Vzz_1e21_V_per_m2": -2.5, "asymmetry": 0.66}, "C14": {"Vzz_1e21_V_per_m2": 2.98, "asymmetry": 0.25}, "C15": {"Vzz_1e21_V_per_m2": 3.04, "asymmetry": 0.14}, "C16": {"Vzz_1e21_V_per_m2": 3.14, "asymmetry": 0.03}, "H1": {"Vzz_1e21_V_per_m2": 2.73, "asymmetry": 0.05, "isotope": "2H", "quadrupole_coupling_size_MHz": 0.189, "highest_NQR_line_MHz": 0.144}, "H2": {"Vzz_1e21_V_per_m2": 2.76, "asymmetry": 0.04, "isotope": "2H", "quadrupole_coupling_size_MHz": 0.191, "highest_NQR_line_MHz": 0.145}, "H3": {"Vzz_1e21_V_per_m2": 2.79, "asymmetry": 0.06, "isotope": "2H", "quadrupole_coupling_size_MHz": 0.193, "highest_NQR_line_MHz": 0.147}, "H4": {"Vzz_1e21_V_per_m2": 2.87, "asymmetry": 0.07, "isotope": "2H", "quadrupole_coupling_size_MHz": 0.199, "highest_NQR_line_MHz": 0.153}, "H5": {"Vzz_1e21_V_per_m2": 2.86, "asymmetry": 0.05, "isotope": "2H", "quadrupole_coupling_size_MHz": 0.197, "highest_NQR_line_MHz": 0.151}, "H6": {"Vzz_1e21_V_per_m2": 2.91, "asymmetry": 0.08, "isotope": "2H", "quadrupole_coupling_size_MHz": 0.201, "highest_NQR_line_MHz": 0.154}, "H7": {"Vzz_1e21_V_per_m2": 2.88, "asymmetry": 0.03, "isotope": "2H", "quadrupole_coupling_size_MHz": 0.199, "highest_NQR_line_MHz": 0.151}, "H8": {"Vzz_1e21_V_per_m2": 2.86, "asymmetry": 0.04, "isotope": "2H", "quadrupole_coupling_size_MHz": 0.197, "highest_NQR_line_MHz": 0.15}, "H9": {"Vzz_1e21_V_per_m2": 2.81, "asymmetry": 0.06, "isotope": "2H", "quadrupole_coupling_size_MHz": 0.194, "highest_NQR_line_MHz": 0.148}, "H10": {"Vzz_1e21_V_per_m2": 2.95, "asymmetry": 0.06, "isotope": "2H", "quadrupole_coupling_size_MHz": 0.204, "highest_NQR_line_MHz": 0.156}, "H11": {"Vzz_1e21_V_per_m2": 2.88, "asymmetry": 0.05, "isotope": "2H", "quadrupole_coupling_size_MHz": 0.199, "highest_NQR_line_MHz": 0.151}, "O1": {"Vzz_1e21_V_per_m2": -16.7, "asymmetry": 0.18, "isotope": "17O", "quadrupole_coupling_size_MHz": 10.3, "highest_NQR_line_MHz": 3.07}, "O2": {"Vzz_1e21_V_per_m2": -16.6, "asymmetry": 0.14, "isotope": "17O", "quadrupole_coupling_size_MHz": 10.3, "highest_NQR_line_MHz": 3.07}, "N1": {"Vzz_1e21_V_per_m2": -7.14, "asymmetry": 0.17, "Vzz_axis": "at 87° to its shortest bond (to C)", "isotope": "14N", "quadrupole_coupling_size_MHz": 3.53, "highest_NQR_line_MHz": 2.8}, "N2": {"Vzz_1e21_V_per_m2": -10.4, "asymmetry": 0.33, "Vzz_axis": "at 59° to its shortest bond (to N)", "isotope": "14N", "quadrupole_coupling_size_MHz": 5.15, "highest_NQR_line_MHz": 4.28}, "N3": {"Vzz_1e21_V_per_m2": -10.9, "asymmetry": 0.37, "Vzz_axis": "at 60° to its shortest bond (to N)", "isotope": "14N", "quadrupole_coupling_size_MHz": 5.37, "highest_NQR_line_MHz": 4.53}}}, "ground_state": {"method": "r²SCAN+rVV10", "program": "dft", "energy_above_hull_meV_per_atom": 285, "magnetic_order": "none"}, "notes_on_the_results": {"notes": ["By Löwdin's projections, N1's p orbital along the axis of Vzz holds 1.56 electrons, and the two across it 1.20 each on average; N2's p orbital along the axis of Vzz holds 1.55 electrons, and the two across it 1.06 each on average; N3's p orbital along the axis of Vzz holds 1.56 electrons, and the two across it 1.05 each on average. These counts move charge from anions to cations, so they compare only between sites with like neighbours, and to about 0.03 electron. In our tests such counts followed large changes of a gradient, but not always those of about 10%.", "The remaining notes are on the crystal's structure and ground state.", "Its volume ends 6% smaller than in the measured structure from which it began. The calculation leaves out thermal and zero-point expansion.", "In our tests on crystals of molecules, so narrow a gap in r²SCAN+rVV10 was typically 25 to 40% narrower than HSE06's, which may itself be too narrow."]}, "run_times": {"this_property": ["r²SCAN+rVV10 single point with electric field gradients (64 atoms, 72 k-points): 39 s on 16 vCPUs (Intel Xeon).", "r²SCAN+rVV10 single point (64 atoms, 72 k-points): 26 s on 16 vCPUs (AMD EPYC).", "Together these used 17 vCPU-minutes."]}}